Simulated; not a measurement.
{"formula": "K2NaSbF6", "space_group": "P2_1/c", "property": "band gap", "method": {"name": "HSE06, without phonons or spin–orbit coupling, but for the values that name the coupling", "program": "dft"}, "notes": ["The change that spin–orbit coupling makes to the gap is from HSE06 made self-consistent with it.", "Coordinates of k are in the reciprocal axes of the conventional cell."], "values": {"band_gap_eV": 5.43, "gap_type": "indirect", "valence_top_at": "zone-boundary point k = (0.5, 0.5, 0)", "conduction_bottom_at": "zone-boundary point k = (0, 0.5, 0.5)", "least_direct_gap_eV": 5.5, "least_direct_gap_at": "zone-boundary point k = (0, 0.5, 0.5)", "band_gap_with_spin_orbit_eV": 5.31, "least_direct_gap_with_spin_orbit_eV": 5.37}, "structure": {"cell": {"a": 6.117, "b": 6.242, "c": 10.578, "beta": 124.84}, "sites": [["K", "4e", 0.2369, 0.0447, 0.7487], ["Na", "2a", 0, 0, 0], ["Sb", "2d", 0.5, 0, 0.5], ["F", "4e", 0.1702, 0.2033, 0.4576], ["F", "4e", 0.2526, 0.7153, 0.4542], ["F", "4e", 0.3377, 0.0284, 0.2543]], "relaxed_in": "r²SCAN", "starting_structure": "a calculated one from the Alexandria database"}, "ground_state": {"method": "r²SCAN", "program": "dft", "energy_above_hull_meV_per_atom": 77, "band_gap_eV": 4.57, "band_gap_with_spin_orbit_eV": 4.44, "magnetic_order": "none"}, "notes_on_the_results": {"on_the_method": {"known_error": "In our tests on ten ionic halides to which it gave 4 to 6 eV, HSE06 was 1.1 to 2.6 eV narrower than the measured band gap."}}, "run_times": {"this_property": ["HSE06 single point with band energies, 2 runs (20 atoms): 8 s (12 k-points, bands at 2 k-points) and 12 s (18 k-points, bands at 7 k-points) on 16 vCPUs (AMD EPYC).", "HSE06+SOC single point with band energies (20 atoms, 12 k-points, bands at 2 k-points): 29 s on 32 vCPUs (AMD EPYC).", "Together these used 21 vCPU-minutes."]}}